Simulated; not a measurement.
{"formula": "CaYRh2As2", "space_group": "P-3m1", "property": "orbital make-up of the electronic states", "method": {"name": "r²SCAN, with Löwdin's projections of the states", "program": "our DFT code", "known_error": "In our tests on 61 crystals, our DFT code and VASP agreed within 0.05 eV on a centre and 1 point on a share nine times in ten, but another choice of orbitals often changes a share by 10 to 60% of itself, and typically moves a centre by 0.1 eV, or by 0.3 for an early metal's d and 0.7 for a metal's p."}, "notes": ["Our DFT code projects the states on free atoms' orbitals, made orthogonal by Löwdin's method, and our own script averages over energy, so counts and shares are approximate.", "A shell's centre is the mean energy of the middle 80% of its filled states, over all its element's atoms, and its marks are the means around their 10% and 90% points. Its count includes its share of the bonds, so a formally empty shell has one too.", "Energies are from the Fermi level, and states are counted down to −12 eV, or −17 for Y 4d, As 4s and As 4p. A shell may have gaps between its marks, so its centre is a mean and needn't be a level. Weight in a distant band can pull a mark far out, and the centre too.", "Densities of states are of both spins, and are converged to about 5%, except beside narrow peaks and in dips. Those at the Fermi level are averaged over about 0.1 eV, so beside a steep edge they take in its tail.", "The rest of the states lies in shells that aren't named, such as most elements' outer s, or in no orbital, as between the atoms. Most metals' empty p shells aren't projected on, so their neighbours' counts and shares take in part of that weight.", "The empty d shell of Ca is projected on for the shares, and not for the counts.", "The d shells of Ca and Y are wide enough to take in part of the neighbours' states, so their weight in the filled states and at the Fermi level can be too high."], "values": {"filled_shells": {"Y 4d": {"electrons_per_atom": 1.9, "centre_eV": -2.62, "lower_mark_eV": null, "upper_mark_eV": -0.5}, "Rh 4d": {"electrons_per_atom": 8.5, "centre_eV": -2.44, "lower_mark_eV": -4.6, "upper_mark_eV": -0.8}, "As 4s": {"electrons_per_atom": 1.6, "centre_eV": -11.56, "lower_mark_eV": -12.0, "upper_mark_eV": -8.6}, "As 4p": {"electrons_per_atom": 3.9, "centre_eV": -3.62, "lower_mark_eV": -5.2, "upper_mark_eV": -0.6}}, "states_at_the_fermi_level_per_eV_per_atom": 0.87, "mean_states_per_eV_per_atom_in_ranges_from_the_fermi_level": {"−1.5 to 0 eV": 0.72, "−0.3 to 0 eV": 0.73, "0 to 0.3 eV": 0.75, "0 to 1.5 eV": 0.43}, "shares_at_the_fermi_level_percent": {"Rh 4d": 44, "As 4p": 32, "Y 4d": 10, "Ca 3d": 7, "As 4s": 1, "the rest": 6}, "states_at_the_fermi_level_per_eV_per_atom_of_its_element": {"Ca 3d": 0.37, "Y 4d": 0.54, "Rh 4d": 1.16, "As 4s": 0.022, "As 4p": 0.82}}, "structure": {"cell": {"a": 4.15, "c": 8.21}, "sites": [["Ca", "1a", 0, 0, 0], ["Y", "1b", 0, 0, 0.5], ["Rh", "2d", "1/3", "2/3", 0.2624], ["As", "2d", "1/3", "2/3", 0.7458]], "relaxed_in": "r²SCAN", "starting_structure": "a calculated one from the Alexandria database"}, "ground_state": {"method": "r²SCAN", "program": "our DFT code", "energy_above_hull_meV_per_atom": 83, "magnetic_order": "none"}, "notes_on_the_results": {"notes": ["Part of Y 4d lies far down, among the s bands, which pull its lower mark down to −7.9 eV, so that isn't given as a value.", "Within 1.5 eV of the Fermi level the density of states, per eV and atom and averaged over about 0.1 eV, is highest (0.88) at −1.00 eV. It stays above half of that from −2.68 to +0.33 eV, which reaches beyond those 1.5 eV. Within 1.5 eV of the Fermi level it is lowest (0.21) at +0.60 eV."]}, "run_times": {"this_property": ["Our DFT code, r²SCAN single point with density of states, 2 runs (6 atoms, 500 k-points, 2,592-point k-mesh for the density of states): 13 to 14 s each on 16 vCPUs (AMD EPYC).", "Of these, the runs added for the analysis of the shells (methods run: r²SCAN) used 3.7 vCPU-minutes.", "Of these, the runs added for the analysis of the Fermi level (methods run: r²SCAN) used 3.5 vCPU-minutes.", "A calculation may also rest on runs that weren't added for it."]}}